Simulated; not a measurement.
{"formula": "TiTaNiPt", "space_group": "P4mm", "property": "optical response and colour of a metal", "method": {"name": "r²SCAN", "program": "dft", "known_error": "In our tests on 21 metals, its reflectance near 633 nm missed the measured one by 4 percentage points in the median, but by 19 to 28 in copper, TiN and AuAl₂, and in an earlier test by 38 in VN."}, "notes": ["The spectrum is that of independent particles, without local fields or spin–orbit coupling. The free electrons' damping isn't calculated, but taken as 0.1 eV. The transitions between bands are smeared by 0.1 eV, and their lifetimes, which would smooth peaks and dips, are left out.", "A reflectance is a flat surface's at normal incidence, and the colour is that of its mirror reflection in daylight. They and ε are means over polarisations. The film is free-standing and has that mean ε, and the sunlight is AM1.5G. The sphere is far smaller than the wavelength, and a value for a range is a mean over photon energy.", "The lowest plasmon is taken as the first energy at which ε₁ rises through zero with an ε₂ under 2, or under 5 if that zero is sharp. The strongest peak of energy loss can lie far higher. Over 8 eV ε₁ often grazes zero, so the plasmon can be many eV wide, and another zero could have counted. Its energy hasn't been tested against measurement."], "structure": {"cell": {"a": 3.179, "c": 5.928}, "sites": [["Ti", "1a", 0, 0, 0], ["Ta", "1b", 0.5, 0.5, 0.302], ["Ni", "1a", 0, 0, 0.5094], ["Pt", "1b", 0.5, 0.5, 0.7696]], "relaxed_in": "r²SCAN", "starting_structure": "a calculated one from the Alexandria database"}, "values": {"unscreened_plasma_energy_of_free_electrons_eV": 4.37, "least_unscreened_plasma_energy_over_polarisations_eV": 3.19, "polarisation_of_plasmon_and_onset": "across c", "lowest_plasmon_eV": 12.69, "interband_onset_eV": null, "reflectance_percent": {"450 nm": 55, "550 nm": 55, "633 nm": 58, "650 nm": 58}, "permittivity_at_633_nm": {"ε1": -0.54, "ε2": 26}, "interband_ε2": {"0.5 eV": 51, "0.75 eV": 58, "1 eV": 44, "1.25 eV": 27, "1.5 eV": 25, "2 eV": 25, "3 eV": 17, "5 eV": 12}, "plasmonic_quality_−ε1/ε2_at_633_nm": 0.02, "colour_CIELAB": {"L*": 79, "a*": 1, "b*": 1, "C*": 2}, "sunlight_absorbed_by_an_opaque_piece_percent": 41, "daylight_through_a_10_nm_film_percent": 19, "width_of_hyperbolic_range_eV": 0.0, "absorption_of_a_small_sphere_in_water_um2_per_um3": {"400 to 700 nm": 11, "700 to 1350 nm": 4.5}, "mean_interband_ε2_from_800_to_2500_nm": 42}, "ground_state": {"method": "r²SCAN", "program": "dft", "energy_above_hull_meV_per_atom": 102, "magnetic_order": "none"}, "notes_on_the_results": {"notes": ["The free electrons' plasma energy is 4.37 eV (4.8 across c and 3.2 along c). The plasmon is given for light polarised across c, where the crystal conducts best. That polarisation's ε₁ first rises through zero at 1.33 eV, but with an ε₂ of 29 that is too damped to count as a plasmon. The lowest zero that is sharp, or has little loss, is the plasmon at 12.69 eV.", "Up to 8 eV, the mean ε₂ of the transitions between bands has local peaks of 61 at 0.7 eV and 34 at 1.7 eV. For light polarised across c, the ε₂ of the transitions between bands is already over 1 at 0.3 eV, the lowest energy that is looked at, so no onset is given. A clear window, in which it stays under 1 just above the plasmon, is looked for only where the plasmon lies under 5 eV.", "At 633 nm, by axis, ε is −4.7 + 31i across c and 7.8 + 18i along c. Depending on the polarisation, it reflects 63% across c and 47% along c, a contrast of 16 points.", "Between 0.5 and 5 eV, a small sphere of it in water absorbs with its most prominent peak at 1.40 eV, where its cross-section for each volume is 5.8 μm² per μm³ and ε is 3.6 + 19i. By 5 eV that cross-section has risen further, to 46. The sphere's plasmon needs ε₁ near −3.5 and a small ε₂.", "From 1.76 eV to 2.60 eV, ε₁ is negative for one polarisation and positive for another, and that is the widest of several such stretches. But to count as hyperbolic it has to be larger in size than ε₂ in both, and no such range is 0.05 eV wide. Within that stretch it comes nearest at 2.20 eV, where ε is −4.4 + 24i across c and 10 + 17i along c."]}, "run_times": {"this_property": ["r²SCAN single point with independent-particle optics (4 atoms, 968 k-points, 484-point k-mesh for the optics, 71 bands, k·p interpolation between the k-points): 34 s on 4 vCPUs (AMD EPYC)."]}}